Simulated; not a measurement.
{"series": "Selective deposition: Al(iBu)₃ [triisobutylaluminium], after BuSH [butanethiol], on two surfaces. The first is each member in turn, and the second is amorphous SiO₂ with 4.1 OH per nm²", "what_changes": "the first surface", "about": "These values are gathered from the members' own records, and the series may have further members that aren't given here. A pair of members is compared in the methods that have both. The methods disagree on it if two put it in opposite orders, each by more than any stated margin, and it's otherwise too close to tell if one is within that margin. Signs are counted likewise. A percentage is null where the mean size is within the margin. Agreement between methods doesn't show that they're right.", "quantities": [{"quantity": "the inhibitor's binding energy on the first clean surface less that on the second, in eV, which is negative where the first binds it more strongly", "methods_and_checks": ["Plane-wave PAW DFT, on periodic slabs. Learned potentials quenched any glass and proposed the poses and paths, and r²SCAN+rVV10 refined the lowest, so it gives the structures, bond lengths and charges. The other functionals' energies are single points on those structures, with hybrids only where the slab has a gap. A lower pose or path may exist, and only a few sorts of first reaction were searched. This method's transition states missed our check against measurements: r²SCAN+rVV10 put 18 of 19, mostly of small molecules on silicon and metals, lower against the gas than experiments do, and was off by 0.38 eV on average (76% of their mean size, or 3.7 decades in a rate at 250 °C), and rev-vdW-DF2 by 0.30 eV (59%). A second check judged r²SCAN+rVV10's mean errors by pass marks that we fixed beforehand. Its measurements are mostly of small molecules, and its desorptions mostly of weakly bound ones, near 200 K. The 55 free-energy barriers to desorption from metals were 22% off, mostly too high, which passes, but is no better than guessing one value for all (rev-vdW-DF2 was 30% off, mostly too low, and misses). Without Au and Ag r²SCAN+rVV10's error is 32%, which would miss. The 31 on bare oxides and graphite were 18% off, which passes (rev-vdW-DF2 was 29% off, and misses). The 20 prefactors of desorption were 1.5 decades off, mostly too high, which only just passes, but is no better than guessing one value for all. The 16 free-energy barriers to a first reaction on metals were 26% off, mostly too low, which misses (rev-vdW-DF2 was 26% off, mostly too low, and misses). The 14 free-energy barriers to a layer's decomposition on metals were 51% off, mostly too high, which misses, and is no better than guessing one value for all (rev-vdW-DF2 was 50% off, and misses). The worst was four times too high, in a perfect layer that left its fragments no free site, and 3 more layers gave no value. The 10 chances that a precursor reacts at a collision were 4.2 decades off, too high in 8, which misses, and is no better than guessing one value for all (rev-vdW-DF2 was 4.0 decades off, too high in 8, and misses). About half of those references are our estimates from the dose that saturates a face, whereas the calculation is for its best site. The 12 chances that H₂ or CH₄ reacts at a collision with a metal were 1.6 decades off, too high in 12, which passes (rev-vdW-DF2 was 1.0 decades off, too high in 10, and passes). The 43 full layers' densities were 27% off, which misses. On metals the outcome was right for 42 of 43 molecules that react on heating, and 18 of 27 that leave whole, which misses. Another 5 of its slowest cases hadn't ended. No rate was checked for a precursor of Mo, Ru or Hf, on a native oxide, or for any precursor on a layer. These are calculated steps on ideal slabs, and no forecast of whether or where a film grows, even where the methods agree. A rule that we built on such steps called 22 of 50 published cases of selective deposition rightly (44%), where always saying “no selectivity” gets 25."], "members": [{"member": "bare Cu(111)", "r²SCAN+rVV10": -0.2, "rev-vdW-DF2": -0.01, "optB88-vdW": 0.15}, {"member": "bare Mo(110)", "r²SCAN+rVV10": -1.11, "rev-vdW-DF2": -0.96, "optB88-vdW": -0.7}, {"member": "bare Ru(0001)", "r²SCAN+rVV10": -1.14, "rev-vdW-DF2": -0.87, "optB88-vdW": -0.57}, {"member": "bare W(110)", "r²SCAN+rVV10": -1.22, "rev-vdW-DF2": -0.97, "optB88-vdW": -0.68}], "agreement": {"margin": 0.05, "all methods": {"on_each_member's_sign": {"agree": 3, "disagree": 1}, "on_each_pair's_order": {"agree": 4, "disagree": 0, "too_close_to_tell": 2}}, "rev-vdW-DF2 against r²SCAN+rVV10": {"on_each_member's_sign": {"agree": 3, "disagree": 0, "too_close_to_tell": 1}, "on_each_pair's_order": {"agree": 4, "disagree": 0, "too_close_to_tell": 2}, "mean_difference": 0.215, "mean_absolute_difference_as_percent_of_the_mean_size": 23.4, "mean_absolute_difference_in_changes_between_members_as_percent_of_their_mean_size": 13.6}, "optB88-vdW against r²SCAN+rVV10": {"on_each_member's_sign": {"agree": 3, "disagree": 1}, "on_each_pair's_order": {"agree": 4, "disagree": 0, "too_close_to_tell": 2}, "mean_difference": 0.468, "mean_absolute_difference_as_percent_of_the_mean_size": 51.0, "mean_absolute_difference_in_changes_between_members_as_percent_of_their_mean_size": 25.6}}}]}